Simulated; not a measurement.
{"formula": "KFeIrO6", "space_group": "C2", "property": "altermagnetism and spin splitting", "method": {"name": "r²SCAN+U (U = 2.5 eV on Fe)", "program": "dft", "known_error": "Its classing of a given order agreed with a second analysis for all 137 antiferromagnets in our tests, so it is as sure as the calculated order and structure."}, "notes": ["These values belong to the calculated collinear order, which may well not be the real one, and another order would have others.", "The values leave out spin–orbit coupling.", "The remaining notes are on the crystal's structure and ground state.", "The magnetic orders were compared without spin–orbit coupling, which is strong on Ir, and can change which is lowest.", "r²SCAN+U can choose the wrong magnetic order, or give one to a crystal that really has none."], "caution": "The crystal's structure or ground state is in some doubt; see the notes after the results.", "values": {"is_altermagnet": false, "largest_spin_moment_within_a_sphere_μB": 3.19}, "structure": {"cell": {"a": 5.319, "b": 8.621, "c": 5.859, "beta": 92.79}, "sites": [["K", "2a", 0, 0, 0], ["Fe", "2b", 0, 0.6808, 0.5], ["Ir", "2b", 0, 0.3378, 0.5], ["O", "4c", 0.1061, 0.5177, 0.6805], ["O", "4c", 0.184, 0.2187, 0.6977], ["O", "4c", 0.1958, 0.8222, 0.6684]], "relaxed_in": "r²SCAN+U (U = 2.5 eV on Fe)", "starting_structure": "a calculated one from the Alexandria database"}, "ground_state": {"method": "r²SCAN+U", "program": "dft", "energy_above_hull_meV_per_atom": 107, "magnetic_order": "antiferromagnetic", "kind_of_order_is_decided_in_this_method": false}, "notes_on_the_results": {"notes": ["In the calculated order, spins are opposed in all of the Fe–Ir pairs at 2.96 Å and in all at 2.98 Å. The real crystal's pattern can be another.", "It isn't an altermagnet, since a translation takes one spin's atoms to the other's, which makes the two spins' bands the same at every k-point. None of the orders that were searched is one.", "The remaining notes are on the crystal's structure and ground state.", "The crystal's relaxation began in space group P312 with 9 atoms in the primitive cell, and didn't keep that symmetry.", "The magnetic order is undecided, since the lowest states are too close to rank with confidence.", "The crystal has moments on Ir, which has no U, and in our tests on such compounds the gap in r²SCAN+U was typically a third of HSE06's."]}}